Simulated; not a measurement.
{"formula": "SrPd4BiAs2", "space_group": "P4/mmm", "property": "Bader charges", "method": {"name": "r²SCAN, with Bader's analysis of the density", "program": "our DFT code", "known_error": "In our tests on over 100 crystals, our DFT code's and VASP's mean charges of an element differed by 0.01 e in the median, and by about 0.3 e at most, in perchlorates, where our DFT code's match a calculation with all the electrons."}, "notes": ["A Bader charge is not an oxidation state: in a salt it's usually smaller, and in an alloy it also counts how the atoms share the space.", "Our own script averages the atoms' charges, and gives any maximum of the density on a bond between two like atoms of a non-metal or metalloid to those atoms.", "Electrons between the atoms, as in an electride, count as an atom's unless the density has a maximum there.", "The values leave out spin–orbit coupling."], "structure": {"cell": {"a": 4.474, "c": 8.172}, "sites": [["Sr", "1a", 0, 0, 0], ["Pd", "4i", 0, 0.5, 0.298], ["Bi", "1b", 0, 0, 0.5], ["As", "2h", 0.5, 0.5, 0.1563]], "relaxed_in": "r²SCAN", "starting_structure": "a calculated one from the Alexandria database"}, "values": {"mean_charges_e": {"Sr": 1.44, "Pd": -0.32, "Bi": 0.45, "As": -0.31}, "mean_basin_volumes_Å3": {"Sr": 18.1, "Pd": 20.5, "Bi": 22.2, "As": 20.7}}, "ground_state": {"method": "r²SCAN", "program": "our DFT code", "energy_above_hull_meV_per_atom": 90, "magnetic_order": "none"}, "run_times": {"this_property": ["Our DFT code, r²SCAN single point with Bader charges (8 atoms, 512 k-points): 36 s on 4 vCPUs (Intel Xeon)."]}}